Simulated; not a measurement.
{"formula": "CaLa2N", "space_group": "R3m", "property": "optical response and colour of a metal", "method": {"name": "r²SCAN+rVV10", "program": "dft", "known_error": "In our tests on 21 metals, its reflectance near 633 nm missed the measured one by 4 percentage points in the median, but by 19 to 28 in copper, TiN and AuAl₂, and in an earlier test by 38 in VN."}, "notes": ["The spectrum is that of independent particles, without local fields or spin–orbit coupling. The free electrons' damping isn't calculated, but taken as 0.1 eV. The transitions between bands are smeared by 0.1 eV, and their lifetimes, which would smooth peaks and dips, are left out.", "A reflectance is a flat surface's at normal incidence, and the colour is that of its mirror reflection in daylight. They and ε are means over polarisations. The film is free-standing and has that mean ε, and the sunlight is AM1.5G. The sphere is far smaller than the wavelength, and a value for a range is a mean over photon energy. The dip is the lowest clear local minimum from 390 to 750 nm, and its place is only rough.", "These are the figures of the magnetic order that is given, and can change much with that order. The plasma energy and colour can be far off if the moments are false. r²SCAN+rVV10 misplaces the f levels of La, so the transitions from or to them are unreliable.", "The lowest plasmon is taken as the first energy at which ε₁ rises through zero with an ε₂ under 2, or under 5 if that zero is sharp. The strongest peak of energy loss can lie far higher.", "The remaining notes are on the crystal's structure and ground state.", "r²SCAN+rVV10 can give a metal moments that are too large, or that the real one lacks, and can choose the wrong order."], "structure": {"cell": {"a": 3.759, "c": 29.294}, "sites": [["Ca", "3a", 0, 0, 0], ["La", "3a", 0, 0, 0.2152], ["La", "3a", 0, 0, 0.4526], ["N", "3a", 0, 0, 0.8337]], "relaxed_in": "r²SCAN+rVV10", "starting_structure": "a calculated one from the Alexandria database"}, "values": {"unscreened_plasma_energy_of_free_electrons_eV": 1.44, "least_unscreened_plasma_energy_over_polarisations_eV": 1.32, "polarisation_of_plasmon_and_onset": "along c", "lowest_plasmon_eV": 7.45, "interband_onset_eV": null, "reflectance_percent": {"450 nm": 32, "550 nm": 41, "633 nm": 50, "650 nm": 51}, "permittivity_at_633_nm": {"ε1": -3.5, "ε2": 7.9}, "dip_in_reflectance": {"wavelength_nm": 410, "reflectance_percent": 19}, "interband_ε2": {"0.5 eV": 50, "0.75 eV": 40, "1 eV": 35, "1.25 eV": 22, "1.5 eV": 16, "2 eV": 7.6, "3 eV": 3.4, "5 eV": 4.9}, "plasmonic_quality_−ε1/ε2_at_633_nm": 0.44, "colour_CIELAB": {"L*": 71, "a*": 3, "b*": 14, "C*": 15}, "sunlight_absorbed_by_an_opaque_piece_percent": 49, "daylight_through_a_10_nm_film_percent": 53, "width_of_hyperbolic_range_eV": 0.0, "absorption_of_a_small_sphere_in_water_um2_per_um3": {"400 to 700 nm": 35, "700 to 1350 nm": 8.2}, "mean_interband_ε2_from_800_to_2500_nm": 32}, "ground_state": {"method": "r²SCAN+rVV10", "program": "dft", "energy_above_hull_meV_per_atom": 40, "magnetic_order": "ferromagnetic"}, "notes_on_the_results": {"notes": ["The free electrons' plasma energy is 1.44 eV (1.3 across c and 1.7 along c). The plasmon is given for light polarised along c, where the crystal conducts best. That polarisation's ε₁ first rises through zero at 0.15 eV, but with an ε₂ of 70 that is too damped to count as a plasmon. The lowest zero that is sharp, or has little loss, is the plasmon at 7.45 eV. By axis, the lowest plasmons are: none under 8 eV (a zero at 0.12 eV is too damped) across c and 7.45 eV (a zero at 0.15 eV is too damped) along c.", "Up to 8 eV, the mean ε₂ of the transitions between bands has local peaks of 52 at 0.5 eV and 6.0 at 3.9 eV. For light polarised along c, the ε₂ of the transitions between bands is already over 1 at 0.3 eV, the lowest energy that is looked at, so no onset is given. A clear window, in which it stays under 1 just above the plasmon, is looked for only where the plasmon lies under 5 eV.", "At 633 nm, depending on the polarisation, it reflects 52% across c and 45% along c, a contrast of 7 points.", "Between 0.5 and 5 eV, a small sphere of it in water absorbs with its most prominent peak at 2.73 eV, where its cross-section for each volume is 48 μm² per μm³ and ε is −1.4 + 4.3i for the polarisation that absorbs most. By 5 eV that cross-section has risen further, to 57. The sphere's plasmon needs ε₁ near −3.5 and a small ε₂.", "From 7.46 eV to 8 eV, the highest that is looked at, ε₁ is negative for one polarisation and positive for another, and that is the widest of several such stretches. But to count as hyperbolic it has to be larger in size than ε₂ in both, and no such range is 0.05 eV wide. Within that stretch it comes nearest at 7.99 eV, where ε is −0.65 + 2.7i across c and 0.88 + 1.8i along c."]}, "run_times": {"this_property": ["r²SCAN+rVV10 single point with independent-particle optics (4 atoms, 2,646 k-points, 81 bands, k·p interpolation between the k-points, spin-polarised): 58 s on 16 vCPUs (AMD EPYC)."]}}